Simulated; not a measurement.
{"formula": "SrPt3Ga4", "space_group": "P4/mmm", "property": "optical response and colour of a metal", "method": {"name": "r²SCAN", "program": "dft", "known_error": "In our tests on 21 metals, its reflectance near 633 nm missed the measured one by 4 percentage points in the median, but by 19 to 28 in copper, TiN and AuAl₂, and in an earlier test by 38 in VN."}, "notes": ["The spectrum is that of independent particles, without local fields or spin–orbit coupling. The free electrons' damping isn't calculated, but taken as 0.1 eV. The transitions between bands are smeared by 0.1 eV, and their lifetimes, which would smooth peaks and dips, are left out.", "A reflectance is a flat surface's at normal incidence, and the colour is that of its mirror reflection in daylight. They and ε are means over polarisations. The film is free-standing and has that mean ε, and the sunlight is AM1.5G. The sphere is far smaller than the wavelength, and a value for a range is a mean over photon energy.", "The lowest plasmon is taken as the first energy at which ε₁ rises through zero with an ε₂ under 2, or under 5 if that zero is sharp. The strongest peak of energy loss can lie far higher. Over 8 eV ε₁ often grazes zero, so the plasmon can be many eV wide, and another zero could have counted. Its energy hasn't been tested against measurement."], "structure": {"cell": {"a": 4.299, "c": 8.265}, "sites": [["Sr", "1a", 0, 0, 0], ["Pt", "1b", 0, 0, 0.5], ["Pt", "2h", 0.5, 0.5, 0.1665], ["Ga", "4i", 0, 0.5, 0.3271]], "relaxed_in": "r²SCAN", "starting_structure": "a calculated one from the Alexandria database"}, "values": {"unscreened_plasma_energy_of_free_electrons_eV": 5.76, "least_unscreened_plasma_energy_over_polarisations_eV": 4.39, "polarisation_of_plasmon_and_onset": "across c", "lowest_plasmon_eV": 13.71, "interband_onset_eV": null, "reflectance_percent": {"450 nm": 51, "550 nm": 63, "633 nm": 71, "650 nm": 73}, "permittivity_at_633_nm": {"ε1": -13, "ε2": 11}, "interband_ε2": {"0.5 eV": 87, "0.75 eV": 57, "1 eV": 33, "1.25 eV": 22, "1.5 eV": 19, "2 eV": 11, "3 eV": 8.1, "5 eV": 6.3}, "plasmonic_quality_−ε1/ε2_at_633_nm": 1.1, "colour_CIELAB": {"L*": 84, "a*": 1, "b*": 11, "C*": 11}, "sunlight_absorbed_by_an_opaque_piece_percent": 29, "daylight_through_a_10_nm_film_percent": 36, "width_of_hyperbolic_range_eV": 0.0, "absorption_of_a_small_sphere_in_water_um2_per_um3": {"400 to 700 nm": 26, "700 to 1350 nm": 3.4}, "mean_interband_ε2_from_800_to_2500_nm": 40}, "ground_state": {"method": "r²SCAN", "program": "dft", "energy_above_hull_meV_per_atom": 37, "magnetic_order": "none"}, "notes_on_the_results": {"notes": ["The free electrons' plasma energy is 5.76 eV (6.3 across c and 4.4 along c). The plasmon is given for light polarised across c, where the crystal conducts best. That polarisation's ε₁ first rises through zero at 6.76 eV, but with an ε₂ of 3.9 that is too damped to count as a plasmon. With such a loss a zero counts only if its width is under a fifth of its energy, and this one's width is 4.32 eV. The lowest zero that is sharp, or has little loss, is the plasmon at 13.71 eV.", "For light polarised across c, the ε₂ of the transitions between bands is already over 1 at 0.3 eV, the lowest energy that is looked at, so no onset is given. A clear window, in which it stays under 1 just above the plasmon, is looked for only where the plasmon lies under 5 eV.", "At 633 nm, depending on the polarisation, it reflects 69% across c and 75% along c, a contrast of 5 points by the unrounded values.", "The absorption of a small sphere of it in water has no strong, clear peak between 0.5 and 5 eV, but rises to 74 μm² per μm³ by 5 eV. The sphere's plasmon needs ε₁ near −3.5 and a small ε₂.", "From 6.32 eV to 6.76 eV, ε₁ is negative for one polarisation and positive for another, and that is the widest of several such stretches. But to count as hyperbolic it has to be larger in size than ε₂ in both, and no such range is 0.05 eV wide. Within that stretch it comes nearest at 6.42 eV, where ε is −0.31 + 4.2i across c and 0.22 + 3.0i along c."]}, "run_times": {"this_property": ["r²SCAN single point with independent-particle optics (8 atoms, 384 k-points, 192-point k-mesh for the optics, 127 bands, k·p interpolation between the k-points): 89 s on 4 vCPUs (AMD EPYC)."]}}